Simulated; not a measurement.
{"formula": "CaLa6Mg", "space_group": "C2/m", "property": "relaxed structure and formation energy", "method": {"name": "r²SCAN", "program": "dft", "known_error": "On alloys and other crystals with few anions or none in our tests, it missed measured formation enthalpies by 0.05 eV per atom and volumes by 1.5% on average. Its competing phases and elements may have used any of our builds. Put on one zero, their energies agreed within 0.13 meV per atom in nine of ten, but about one magnetic run in fifty ended in another state."}, "notes": ["The hull is built from a list of measured and predicted phases of these elements, in the same method. Most of those were relaxed by a learned potential and then loosely by DFT, which in a few left the potential's cell as it was.", "The states at the Fermi level are averaged over about 0.1 eV.", "A label such as La1 counts that element's sites, in the structure's order.", "The formation energy is relative to fcc Ca, double hcp La and hcp Mg.", "Our list of phases has no other structure of this formula, so none was compared."], "caution": "Some of these results are doubtful; see the notes after them.", "structure": {"cell": {"a": 11.85, "b": 5.222, "c": 10.484, "beta": 116}, "sites": [["Ca", "2a", 0, 0, 0], ["La", "4i", 0.2471, 0, 0.8638], ["La", "4i", 0.2497, 0, 0.3835], ["La", "4i", 0.4935, 0, 0.2577], ["Mg", "2c", 0, 0, 0.5]], "relaxed_in": "r²SCAN", "before_relaxation": {"source": "a calculated one from the Alexandria database", "space_group": "C2/m", "cell": {"a": 11.764, "b": 5.139, "c": 10.484, "beta": 116.33}, "sites": [["Ca", "2a", 0, 0, 0], ["La", "4i", 0.2465, 0, 0.8636], ["La", "4i", 0.2517, 0, 0.3839], ["La", "4i", 0.4971, 0, 0.2568], ["Mg", "2c", 0, 0, 0.5]]}}, "values": {"formation_energy_eV_per_atom": 0.025, "energy_above_hull_meV_per_atom": 65, "cohesive_energy_eV_per_atom": 3.4, "band_gap_eV": 0.0, "states_at_fermi_level_per_eV_per_atom": 1.28, "unenhanced_sommerfeld_coefficient_mJ_per_K2_per_mol_of_atoms": 3.01, "density_g_per_cm3": 5.11, "volume_Å3_per_atom": 36.44, "magnetic_order": "antiferromagnetic", "kind_of_order_is_decided_in_this_method": true, "net_moment_μB_per_formula_unit": 0.0, "dimensions_of_bonding": 3, "is_polar": false, "nearest_neighbours_Å": {"La–La": 3.57, "La–Mg": 3.62, "Ca–La": 3.75}, "neighbours": {"Ca": "12 La (4 at 3.75, 6 at 3.78 and 2 at 3.81 Å) [cuboctahedron]", "La1": "1 Mg at 3.65 Å, 8 La at 3.66 to 3.87 Å and 3 Ca (2 at 3.75 and 1 at 3.78 Å) [cuboctahedron]", "La2": "8 La at 3.57 to 3.78 Å, 3 Mg (1 at 3.66 and 2 at 3.73 Å) and 1 Ca at 3.81 Å [cuboctahedron]", "La3": "2 Mg at 3.62 Å, 8 La at 3.66 to 3.87 Å and 2 Ca at 3.78 Å [cuboctahedron]", "Mg": "12 La at 3.62 to 3.73 Å [cuboctahedron]"}, "energy_above_that_mixture_meV_per_atom": 65}, "notes_on_the_results": {"notes": ["DFT reaches this structure both by itself and after a learned potential has taken the relaxation's first steps. No distortion of lower symmetry was looked for, except any that an order of spins or orbitals brings, so the crystal may be unstable against one.", "DFT often gives a metal weak moments that the real one lacks, so this one's may not be real.", "In its magnetic order, a distortion shifts atoms by up to 0.01 Å, which is averaged out in the structure that is given."]}, "run_times": {"relaxation_and_ground_state": ["The learned potential PET-MAD, first guess at the structure, which DFT may not use (8 atoms): 13 s on 4 vCPUs (AMD EPYC).", "r²SCAN single point, 18 runs (8 atoms): from 13 s (120 k-points, light settings) to 3.1 min (120 k-points, spin-polarised, light settings) on 4 vCPUs (AMD EPYC), summing to 22 min.", "r²SCAN single point, 26 runs (spin-polarised, light settings): from 14 s (8 atoms, 128 k-points) to 79 s (16 atoms, 60 k-points) on 16 vCPUs (AMD EPYC), summing to 17 min.", "r²SCAN relaxation, 12 runs: from 16 s (8 atoms, 144 k-points, 8 steps) to 5.5 min (16 atoms, 200 k-points, spin-polarised, 5 steps) on 16 vCPUs (AMD EPYC), summing to 23 min.", "r²SCAN single point with band energies (16 atoms, 200 k-points, bands at 214 k-points, spin-polarised): 5.5 min on 16 vCPUs (AMD EPYC).", "Together these used 13 vCPU-hours."]}}